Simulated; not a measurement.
{"formula": "La3Co3Sb", "space_group": "P2_1/m", "property": "Bader charges", "method": {"name": "r²SCAN, with Bader's analysis of the density", "program": "our DFT code", "known_error": "In our tests on over 100 crystals, our DFT code's and VASP's mean charges of an element differed by 0.01 e in the median, and by about 0.3 e at most, in perchlorates, where our DFT code's match a calculation with all the electrons."}, "notes": ["Sites are numbered by element in the order of the structure's list, and are given only where an element's atoms differ by 0.05 e or more.", "A Bader charge is not an oxidation state: in a salt it's usually smaller, and in an alloy it also counts how the atoms share the space.", "Our own script averages the atoms' charges, and gives any maximum of the density on a bond between two like atoms of a non-metal or metalloid to those atoms.", "Electrons between the atoms, as in an electride, count as an atom's unless the density has a maximum there.", "The values leave out spin–orbit coupling.", "The remaining notes are on the crystal's structure and ground state.", "r²SCAN puts the magnetic metals Cr, Fe and Co too low in energy beside many of their compounds, so one that has been made can seem unstable, most of all where that element is among its competing phases.", "r²SCAN can give a metal moments that are too large, or that the real one lacks, and can choose the wrong order."], "structure": {"cell": {"a": 9.452, "b": 4.384, "c": 9.604, "beta": 119}, "sites": [["La", "2e", 0.0704, 0.25, 0.3924], ["La", "2e", 0.3155, 0.25, 0.9325], ["La", "2e", 0.6122, 0.25, 0.682], ["Co", "2e", 0.1357, 0.25, 0.1394], ["Co", "2e", 0.8649, 0.25, 0.0123], ["Co", "2e", 0.9733, 0.25, 0.8486], ["Sb", "2e", 0.6664, 0.25, 0.3311]], "relaxed_in": "r²SCAN", "starting_structure": "a calculated one from the Alexandria database"}, "values": {"mean_charges_e": {"La": 1.23, "Co": -0.66, "Sb": -1.74}, "charges_of_unlike_sites_e": {"Co1": -0.63, "Co2": -0.7, "Co3": -0.64}, "mean_basin_volumes_Å3": {"La": 26.0, "Co": 17.7, "Sb": 43.1}}, "ground_state": {"method": "r²SCAN", "program": "our DFT code", "energy_above_hull_meV_per_atom": 124, "magnetic_order": "antiferromagnetic"}, "notes_on_the_results": {"notes": ["The remaining notes are on the crystal's structure and ground state.", "The crystal's relaxation began in space group P6_3/m with 14 atoms in the primitive cell, and didn't keep that symmetry."]}, "run_times": {"this_property": ["Our DFT code, r²SCAN single point with Bader charges (28 atoms, 198 k-points, spin-polarised): 5.5 min on 16 vCPUs (Intel Xeon)."]}}